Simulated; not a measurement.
{"film": "amorphous In–Ga–Zn oxide (In:Ga:Zn = 2:1:3)", "defect": "one N in place of an O", "series": "N atoms in place of O in amorphous In–Ga–Zn oxide (In:Ga:Zn = 2:1:3), from site to site", "method": "Plane-wave PAW DFT in our DFT code, at the one k-point (¼, ¼, ¼) and at the film's own fixed lattice. r²SCAN found the structures, with the middle of a smooth cutoff at 330 eV in the searches and then at 540 eV. HSE06, DD-PBE0 and HISS are single points at those structures, at 510 eV. DD-PBE0 has 1/ε∞ = 0.26 of exact exchange, by the film's calculated ε∞, and HISS is a double range-separated hybrid. An even number of electrons was relaxed without spin, and then tested for a lower magnetic state in r²SCAN, but not in the hybrids. \"HSE06, relaxed\" is no single point, but has each structure converged again in HSE06. At each charge DFT relaxed starting structures about the site. Where a first round of those gave a form of the wanted sort, with an even number of electrons, a learned potential proposed more. The lowest form of that sort was taken, which needn't be the lowest in the cell. Where hops were searched, it then settled, step by step, into any lower minimum that it reaches with its charge kept, either over less than 0.2 eV or, if that minimum is no hop away, by a way no higher than its lowest hop. The film wasn't annealed about it. At −1 it's the ion N³⁻ at the chosen O's site, or within 2.5 Å of it. At 0 that N has one hole, and at +1 it's bonded to a neighbouring O, wherever the two then lie. A lone N with two holes, or one that is bonded to several O, wasn't searched. A single hole counts as trapped if two atoms have at least 0.45 of its spin in r²SCAN, by Hirshfeld's moments. r²SCAN tends to spread a hole, and to distort the film too little about it. It may find none where a hybrid would, and the hybrids' single points may bind one too weakly. That, or a missed form, would make the correlation energy U too low. A formation energy has the Fermi level at the same method's conduction edge, counts N from ½N₂ and O from ½O₂ at rest, and has Kumagai and Oba's correction for a charge's images. A level (q/q′) is the Fermi level at which those charges' lowest forms tie. Unless they say otherwise, levels are counted from the same method's conduction edge in the perfect cell, with its atoms at rest, so a positive one is in the band. The valence edge is that cell's highest filled level, and a level under it means that the holes would rather be in the band. Two charges' forms may lie at different places, and what is calculated from both then includes the energy of that move. The edges are from a 2×2×2 mesh through Γ. Electrons that spread over more than a quarter of the atoms are the band's, and give no value. Atoms' charges and spins, lengths and harmonic wavenumbers are r²SCAN's, the last with all but the defect's own atoms held. A free energy adds the ideal gases, those atoms' modes and an O₂'s spin states, less the chosen O's three modes for each O of the film that those atoms include or replace, and no other change in the film's vibrations or edges. To see whether the glass itself had relaxed, each of r²SCAN's forms was undone and relaxed, which can miss a gain. A form one hop away wasn't, and may include one. It's the end of a hop that was recorded, and others may end lower. In, Ga and Zn count as bonded to O, F or N within 2.65, 2.35 and 2.5 Å, and to Cl within 0.35 more. Two anions are bonded within 2.1 Å, or 2.3 with Cl. A metal's count of O leaves out an added O₂. Its bond to O is broken or made if it passes that length by 0.15 Å on both sides. Coordinates are in Å from the middle of the defect's anions, or from the O that has most of a lone hole, as are a form's distances to the chosen site and to other forms. The film's change leaves out any atom that is added or taken out, with its bonds.", "film's_making": "The film is modelled by 7 cubic, periodic and stoichiometric cells of 162 atoms, with no surface and no hydrogen of their own. A learned potential cooled each from a melt, at 10 K/ps from 1,900 to 700 K, at no pressure. 3 more of this film's cells were dropped for beginning to crystallise. r²SCAN relaxed the cells to zero pressure, though a cube keeps a shear stress of about 1 GPa, and aged them: it put a vacancy (neutral, and +2) or a proton at each O, or a hydride beside each metal atom, relaxed, undid that and relaxed again, and kept any form that was over 0.04 eV lower with no O–O or metal–metal bond. A wider search can still find lower ones. A sputtered or ALD film isn't made so, and its structure may differ.", "known_errors": "At 30 sites of ten such defects in three compositions, r²SCAN's search was repeated with up to twice the starts and other random shakes. Of their 55 forms, 51 kept their energy within 0.05 eV. The other four differed by 0.3 to 0.5 eV (20 to 35% of r²SCAN's mean gap), two each way, so a search can miss a lower form. In cells four times as large, relaxed again in r²SCAN at the lower cutoff and with no new search, 55 formation energies moved by 0.13 eV, and 39 levels by 0.12 (root mean squares; both about 9% of that gap). Those of charged added O, of two holes and of two trapped electrons moved by up to 0.5. At the same structures, 16 r²SCAN levels differed in VASP by 0.04 eV, and 47 formation energies by 0.08 (root mean squares; 3 and 6% of that gap). From each method's conduction edge, 27 two-electron levels of added O, and of N, F or Cl in an O's place, lay on average 0.60 eV higher in r²SCAN than in the RPA with G₀W₀'s edge, and 0.42 higher in HSE06 (20 and 14% of G₀W₀'s gap). DD-PBE0's and HISS's differed from the RPA's by 2 and 4% of it (root mean squares).", "lab_check": "No energy or level of this defect in an amorphous film was compared with a measurement, so those and their trends with composition are unchecked. In crystals, the enthalpies of making Zn₃N₂, GaN and InN from their metals' oxides and N₂, with O₂ given off, were compared with measured ones, at 298 K and with r²SCAN's harmonic modes. HSE06's were 8% too low (0.39 eV for each N; a root mean square), which misses our bar of 0.2 eV, DD-PBE0's 8%, r²SCAN's 6% and HISS's 3%. HSE06's changes between metals were off by 22% of the measured changes, within our bar of 50%. In crystalline ZnO, the (0/−1) level's depth under the conduction edge was compared with a measured optical threshold. HSE06's was 45% too shallow (0.95 eV), which misses our bar of 0.3 eV, r²SCAN's 72%, DD-PBE0's 30% and HISS's 27%, though a threshold can overstate a level's depth. There HSE06 puts most of the neutral form's hole on N, as is observed. The level's change between oxides is unchecked. HSE06's gap of amorphous InGaZnO₄ is 21% under measured ones, and DD-PBE0's and HISS's are 8 to 9% over.", "cell": {"atoms": "In24 Ga12 Zn36 O90", "side_Å": 12.56, "film's_density_g/cm³": 6.06}, "site": "cell 6, site 121 (In2Ga), an O that was chosen at random, apart from its cell's others", "that_O_in_the_perfect_film": {"its_metals_(and_how_many_O_each_has)": "Ga at 1.89 Å (5 O), In at 2.09 Å (5 O), In at 2.19 Å (6 O)", "Bader_charge_e": -1.3, "electron's_potential_energy_over_the_mean_at_O_eV": 0.27, "atoms_within_3.5_Å_of_it_xyz": "O 0.00 0.00 0.00; Ga -0.18 0.44 1.83; In -0.32 1.67 -1.22; In 1.09 -1.57 -1.07; O -0.77 -1.43 2.29; O 2.87 -0.62 -0.03; O -1.19 0.30 -2.71; Zn -2.03 -1.98 0.93; O -2.88 -0.87 -0.35; O 1.67 2.47 -0.63; O -1.92 1.07 2.11; O 0.29 2.44 1.82; O 1.63 -0.19 -2.60; O 1.48 -0.02 2.76; Ga -2.14 -1.16 -2.03; O 1.16 -2.89 0.66; O -2.07 2.42 -0.37; Zn 2.85 1.12 -1.32; Zn 1.30 -1.97 2.41; O -0.89 -2.57 -2.00"}, "cell's_gap_eV": {"r²SCAN": 1.0, "HSE06": 2.11, "DD-PBE0": 2.89, "HISS": 3.0, "HSE06, relaxed": 2.18}, "calculated_static_permittivity_in_the_correction": 14.4, "charges": [{"charge": "+1", "starting_structures": "33", "it_is": "N bonded to an O", "bonds": ["O–N at 1.542 Å"], "its_anions": [{"atom": "O", "its_metals_(and_how_many_O_each_has)": "Zn at 2.02 Å (4 O), Zn at 2.06 Å (5 O), In at 2.43 Å (5 O)", "Bader_charge_e": -0.91}, {"atom": "N", "its_metals_(and_how_many_O_each_has)": "Ga at 1.98 Å (4 O), In at 2.20 Å (4 O), In at 2.24 Å (5 O)", "Bader_charge_e": -0.89}], "from_the_chosen_site_Å": 1.26, "film's_change": {"furthest_move": "O by 1.04 Å", "move_over_0.5_Å": "1 O", "bonds_broken": "1 Ga–O"}, "atoms_within_3.5_Å_xyz": "O 0.77 -0.02 0.01; N -0.77 0.02 -0.01; In -0.33 -1.74 -1.32; Ga -1.38 0.45 1.82; Zn 1.56 1.22 -1.43; Zn 1.83 0.27 1.71; In -1.52 1.67 -1.26; O 0.39 -0.28 -2.71; O 0.44 2.67 -0.72; O 0.23 -0.04 2.81; O -0.10 -2.88 0.55; Zn 0.02 -1.97 2.33; O -0.92 2.48 1.81; Ga 0.64 3.02 1.06; O -2.02 -1.44 2.23", "its_own_atoms'_wavenumbers_cm⁻¹": [738, 606, 514, 442, 301, 289], "highest_filled_Kohn–Sham_level,_where_it's_over_the_valence_edge_and_lies_at_the_defect,_from_the_conduction_edge_eV": {"HISS": -2.85, "HSE06, relaxed": -1.9}, "formation_energy_eV": {"r²SCAN": 4.68, "HSE06": 4.77, "DD-PBE0": 5.13, "HISS": 5.36, "HSE06, relaxed": 4.78}, "of_which_the_images'_correction_in_r²SCAN_eV": 0.1, "to_add_for_a_free_energy_eV": {"against": "1 bar of N₂ and 0.2 bar of O₂"}}, {"charge": "0", "starting_structures": "8, of which 1 shared their charge with a band, or had no bond to hold it", "its_anions": [{"atom": "N", "its_metals_(and_how_many_O_each_has)": "Ga at 1.95 Å (4 O), In at 2.13 Å (4 O), In at 2.21 Å (5 O)", "Bader_charge_e": -1.13, "spin": 0.8}], "atoms_with_at_least_0.1_of_the_hole's_spin": [{"atom": "N", "its_metals_(and_how_many_O_each_has)": "Ga at 1.95 Å (4 O), In at 2.13 Å (4 O), In at 2.21 Å (5 O)", "Bader_charge_e": -1.13, "spin": 0.8, "is_the_defect's_own_atom": true}], "from_the_chosen_site_Å": 0.06, "film's_change": {"furthest_move": "O by 0.15 Å"}, "atoms_within_3.5_Å_xyz": "N 0.00 0.00 0.00; Ga -0.22 0.46 1.88; In -0.40 1.68 -1.24; In 1.03 -1.62 -1.10; O -0.83 -1.42 2.34; O 2.80 -0.60 -0.02; O -2.80 -0.80 -0.34; O 1.62 2.47 -0.62; Zn -2.07 -1.99 0.95; O -1.25 0.28 -2.75; O 1.60 -0.22 -2.63; O -1.96 1.10 2.13; O 0.25 2.47 1.89; O 1.44 -0.03 2.79; O 1.11 -2.92 0.67; Ga -2.18 -1.17 -2.05; Zn 2.77 1.10 -1.33; O -2.14 2.45 -0.36; Zn 1.23 -1.96 2.41; O -0.96 -2.60 -2.03", "formation_energy_eV": {"r²SCAN": 4.42, "HSE06": 4.45, "DD-PBE0": 4.46, "HISS": 4.5, "HSE06, relaxed": 4.45}}, {"charge": "−1", "starting_structures": "25", "it_is": "a nitride ion", "its_anions": [{"atom": "N", "its_metals_(and_how_many_O_each_has)": "Ga at 1.92 Å (4 O), Zn at 2.06 Å (3 O), In at 2.16 Å (4 O), In at 2.16 Å (5 O)", "Bader_charge_e": -1.57}], "from_the_chosen_site_Å": 0.24, "film's_change": {"furthest_move": "Zn by 0.69 Å", "move_over_0.5_Å": "1 Zn", "bonds_broken": "1 Zn–O", "bonds_made": "2 In–O"}, "atoms_within_3.5_Å_xyz": "N 0.00 0.00 0.00; Ga 0.06 0.72 1.78; Zn -1.30 -1.45 0.68; In -0.20 1.73 -1.28; In 1.29 -1.35 -1.10; O -0.65 -1.02 2.67; O -2.80 -0.76 -0.43; O -1.73 1.35 2.06; O 1.32 -2.69 0.70; Ga -2.01 -0.99 -2.12; O -1.07 0.44 -2.86; O 3.06 -0.43 -0.08; O 1.80 2.60 -0.67; O 1.72 0.18 2.73; O 1.79 -0.02 -2.70; O -1.94 2.58 -0.43; O 0.51 2.66 1.84; O -0.82 -2.45 -2.08; Zn 1.47 -1.74 2.45; In -3.24 1.15 0.45", "its_own_atoms'_wavenumbers_cm⁻¹": [633, 541, 427], "highest_filled_Kohn–Sham_level,_where_it's_over_the_valence_edge_and_lies_at_the_defect,_from_the_conduction_edge_eV": {"r²SCAN": -0.63, "HSE06": -1.52, "DD-PBE0": -2.3, "HISS": -2.34, "HSE06, relaxed": -1.5}, "formation_energy_eV": {"r²SCAN": 4.34, "HSE06": 4.16, "DD-PBE0": 3.85, "HISS": 4.1, "HSE06, relaxed": 4.1}, "of_which_the_images'_correction_in_r²SCAN_eV": 0.1, "to_add_for_a_free_energy_eV": {"against": "1 bar of N₂ and 0.2 bar of O₂", "100 °C": -0.05}}], "between_the_charges'_forms_in_r²SCAN_Å": {"+1 and 0": 1.2, "+1 and −1": 1.4, "0 and −1": 0.3}, "levels_from_the_conduction_edge_eV": {"(+1/−1)": {"r²SCAN": -0.17, "HSE06": -0.3, "DD-PBE0": -0.64, "HISS": -0.63, "HSE06, relaxed": -0.34}, "(+1/0)": {"r²SCAN": -0.26, "HSE06": -0.32, "DD-PBE0": -0.67, "HISS": -0.86, "HSE06, relaxed": -0.33}, "(0/−1)": {"r²SCAN": -0.08, "HSE06": -0.29, "DD-PBE0": -0.61, "HISS": -0.41, "HSE06, relaxed": -0.35}}, "those_levels_over_the_valence_edge_eV": {"(+1/−1)": {"r²SCAN": 0.84, "HSE06": 1.8, "DD-PBE0": 2.25, "HISS": 2.37, "HSE06, relaxed": 1.84}, "(+1/0)": {"r²SCAN": 0.75, "HSE06": 1.79, "DD-PBE0": 2.22, "HISS": 2.14, "HSE06, relaxed": 1.85}, "(0/−1)": {"r²SCAN": 0.92, "HSE06": 1.82, "DD-PBE0": 2.29, "HISS": 2.59, "HSE06, relaxed": 1.83}}, "correlation_energy_U,_the_second_electron's_level_less_the_first's_eV": {"r²SCAN": 0.18, "HSE06": 0.02, "DD-PBE0": 0.06, "HISS": 0.45, "HSE06, relaxed": -0.02}, "stablest_of_these_charges_at_the_conduction_edge,_before_any_hop": {"r²SCAN": "−1", "HSE06": "−1", "DD-PBE0": "−1", "HISS": "−1", "HSE06, relaxed": "−1"}, "those_methods_agree_on_it": true, "repeats": [{"method": "r²SCAN in VASP 6.6.1, with its usual PAW potentials (In_d, Ga_d, Zn, O and N), at 600 eV and at the same k-point and structures. Where a filled level lies within 0.5 eV of the conduction edge, the lower of a singlet and a triplet is taken. A charged cell's PBEsol start warns of BRMIX, as it begins from neutral atoms. The gases, the alignment, the gap and the edge are VASP's own, the last two from a run at Γ alone.", "cell's_gap_eV": 0.96, "formation_energy_by_charge_eV": {"+1": 4.68, "−1": 4.27}, "level_(+1/−1)_from_the_conduction_edge_eV": -0.2}], "note_on_the_runs": "A run of rough relaxations has up to four, with the time of all and the steps of the longest.", "run_times": ["rough r²SCAN relaxations of a search, in our DFT code, 27 runs (162 atoms): 93 to 2,029 s each on 4 vCPUs (AMD EPYC, Intel Xeon).", "relaxations with a learned potential, and not DFT, 2 runs (162 atoms): 7 s each on one shared H100.", "r²SCAN relaxation and single point, in our DFT code, 4 runs (162 atoms): 141 to 625 s each on 8 vCPUs (AMD EPYC, Intel Xeon).", "single points in HSE06, DD-PBE0, HISS, with the search for lower states, in our DFT code, 3 runs (162 atoms): 46 to 85 s each on one H100.", "HSE06 relaxation and single point, in our DFT code, 3 runs (162 atoms): 22 to 42 s each on one H100.", "r²SCAN force constants by finite differences, in our DFT code, 3 runs (162 atoms): 353 to 666 s each on 8 vCPUs (AMD EPYC, Intel Xeon).", "the molecule N₂ in each method, with its modes, in our DFT code (2 atoms): 130 s on 8 vCPUs (AMD EPYC).", "the molecule O₂ in each method, in our DFT code (2 atoms): 46 s on one H200.", "rough r²SCAN relaxations of a search, in our DFT code (162 atoms): 36 s on 8 vCPUs (AMD EPYC).", "single points in HSE06, DD-PBE0, HISS, with the search for lower states, in our DFT code (162 atoms): 43 s on one H200.", "HSE06 relaxation and single point, in our DFT code (162 atoms): 19 s on one H200.", "single points in r²SCAN, HSE06, DD-PBE0, HISS, with the search for lower states, in our DFT code (162 atoms): 98 s on one H200.", "single points in HSE06, with the search for lower states, in our DFT code (162 atoms): 36 s on one H200."]}